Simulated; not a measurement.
{"formula": "Ca4Bi6O13", "space_group": "Amm2", "property": "lattice thermal conductivity", "of": {"temperature_K": 300}, "method": {"name": "the phonons' Boltzmann equation by relaxation times, with three-phonon and isotope scattering, and wave-like tunnelling between branches, on forces from r²SCAN", "program": "The DFT code and phono3py 4.13, with our own scripts for the force constants", "known_error": "In our tests near 300 K, some in PBEsol, crystals that were too anharmonic for this method or had imaginary modes came out at 0.3 to 4 times the measured value."}, "notes": ["The crystal is taken as perfectly ordered, and any mixing of its elements on one kind of site, as in a solid solution, would usually lower the conductivity, and greatly if their masses differ widely.", "An element's sites are numbered in the order in which the structure lists them.", "Wavevectors q are in the reciprocal axes of the conventional cell.", "The vibrations are calculated without spin–orbit coupling, which can shift them with such heavy atoms.", "The remaining notes are on the crystal's structure and ground state.", "With spin–orbit coupling a gap in r²SCAN is usually too narrow, so it needn't be nearer the real one than the gap without."], "caution": "Some of these results are doubtful; see the notes after them.", "values": {"conductivity_W_per_m_K": null}, "structure": {"cell": {"a": 7.229, "b": 17.473, "c": 5.935}, "sites": [["Ca", "8f", 0.2469, 0.2147, 0], ["Bi", "4c", 0.2723, 0, 0.0707], ["Bi", "4d", 0, 0.1118, 0.5495], ["Bi", "4e", 0.5, 0.1136, 0.558], ["O", "2a", 0, 0, 0.168], ["O", "4d", 0, 0.217, 0.7156], ["O", "4e", 0.5, 0.2203, 0.706], ["O", "8f", 0.2433, 0.1536, 0.3559], ["O", "8f", 0.267, 0.0895, 0.8401]], "relaxed_in": "r²SCAN", "starting_structure": "a calculated one from the Materials Project"}, "ground_state": {"method": "r²SCAN", "program": "dft", "energy_above_hull_meV_per_atom": 4, "magnetic_order": "none"}, "notes_on_the_results": {"notes": ["The conductivity isn't settled, since the fitted force constants give imaginary phonons, among them one of 25i cm⁻¹ at q = (1/5, 1, 0) (in the Brillouin zone of Amm2), with 59% of its kinetic energy on O (26% on O5 and 23% on O1) and 35% on Bi (27% on Bi1), so the crystal may be unstable at 0 K in this method, though the error from the fit or the k-points can be as large in a soft mode.", "With the imaginary modes simply left out, phono3py gives 1.5 W/(m K) at 300 K, as a mean over directions, with principal values from 0.86 to 2.3. That is by relaxation times and tunnelling, and without four-phonon scattering. It may be far off, and counts as no value. In our test in DFT, five real crystals with modes of up to 110i cm⁻¹ came out at 0.3 to 1.9 times their measured conductivities.", "A separate calculation of its harmonic spectrum, by frozen waves, found no imaginary mode at its own wavevectors.", "The remaining notes are on the crystal's structure and ground state.", "The crystal's relaxation began in space group Pm with 23 atoms in the primitive cell, and ended within 0.03 Å of the higher symmetry of space group Amm2.", "Without spin–orbit coupling, a wide gap in r²SCAN of an oxide of Bi is typically within about 10% of the measured edge of absorption."]}, "run_times": {"this_property": ["Drawing of randomly displaced supercells: 3 s on 4 vCPUs (AMD EPYC).", "r²SCAN single point, 60 runs: from 8 s (69 atoms, 4 k-points) to 37 s (115 atoms, 6 k-points) on 16 vCPUs (AMD EPYC), summing to 16 min.", "r²SCAN single point, 14 runs: from 17 s (69 atoms, 2 k-points) to 34 s (115 atoms, 1 k-point) on 4 vCPUs (AMD EPYC), summing to 5.7 min.", "r²SCAN DFPT permittivity and Born charges with their ground state (23 atoms, 54 k-points, further k-points of its own for the field's response): 2.0 min on 16 vCPUs (AMD EPYC).", "phono3py, harmonic phonons, after a fit of force constants to given forces (23 atoms, 294 q-points): 2.6 min on 16 vCPUs (AMD EPYC).", "phono3py, phonon Boltzmann transport by relaxation times with three-phonon scattering, after a fit of force constants to given forces (23 atoms, 294 q-points): 4.2 min on 16 vCPUs (AMD EPYC).", "Together these used 7.0 vCPU-hours."]}}